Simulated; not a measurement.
{"formula": "Ca2N2F", "space_group": "C2/c", "property": "lattice thermal conductivity", "of": {"temperature_K": 600}, "method": {"name": "the phonons' Boltzmann equation with three-phonon, four-phonon and isotope scattering but none by electrons, and wave-like tunnelling between branches, on forces from r²SCAN", "program": "The DFT code, phono3py 4.13 and FourPhonon 1.3, with our own scripts for the force constants", "known_error": "In our test on six metals, against the lattice's part in published calculations that have the electrons' scattering, three came within 15% and three were about 2 to 4 times too high, and four carbides and nitrides that we checked for their high values were 4 to 9 times too high."}, "notes": ["The crystal is taken as perfectly ordered, and any mixing of its elements on one kind of site, as in a solid solution, would usually lower the conductivity, and greatly if their masses differ widely.", "The conductivity is a mean over directions, for the perfect lattice as it is at 0 K, whether or not that survives to this temperature.", "The force constants were fitted to the forces in 142 randomly displaced supercells, without the long-range forces of Born charges, which need a gap.", "In r²SCAN the crystal has no gap, or one of under 0.1 eV. Heat that electrons carry, which is most of a good metal's, is left out, and so is their scattering of phonons. In our test, InAs, InSb and black phosphorus, whose calculated gaps are under 0.1 eV, came within 13% of their measured conductivities. Cu, TiC and θ-TaN came within 15% of the lattice's part in published calculations that have that scattering, but W was 4 times as high. Al was about 2 to 3.5 times as high as published even without it. TiN, HfN, TaC and NbC, which were checked for their high values, were 4 to 9 times as high as published lattice parts.", "The strongest bonds set the cubic forces' share, which says little of a loosely held atom.", "The carriers' medians are weighted by the heat that each mode carries, and that of the free path needn't be the product of the other two. These medians follow whichever modes still carry the heat, so more scattering can raise them.", "Branches are counted from the lowest at each wavevector.", "The phonons' mesh has 1,170 wavevectors, and a listed mode's share of the heat is that of all its equivalent wavevectors together. The modes nearest Γ also stand for the longer waves that the mesh misses, so their shares, and those of the lowest frequencies, depend on the mesh. The four-phonon rates are sampled at random, so the lifetime and share of a mode that is scattered mostly that way can be far off.", "Tunnelling between branches is in the conductivity, and is left out of the shares of the heat and of the medians.", "The heat capacity and the diffusivity too are the vibrations' alone.", "The supercells' electrons are smeared by 0.2 eV, which weakens any anomaly that comes from the Fermi surface.", "Wavevectors q are in the reciprocal axes of the conventional cell."], "values": {"conductivity_W_per_m_K": 3.7, "conductivity_by_axis_W_per_m_K": {"a": 3.1, "b": 3.6, "c": 4.5}, "isotopically_pure_conductivity_W_per_m_K": 3.7, "conductivity_in_100_nm_grains_W_per_m_K": 3.1, "conductivity_by_axis_within_one_100_nm_grain_W_per_m_K": {"a": 2.6, "b": 3.0, "c": 3.9}, "frequency_below_which_heat_is_carried_in_100_nm_grains_cm-1": {"50%": 97, "90%": 223}, "percent_of_heat_by_the_lowest_three_branches_in_100_nm_grains": 70, "lattice_thermal_diffusivity_mm2_per_s": 1.4, "isochoric_heat_capacity_MJ_per_m3_K": 2.62, "heat_carriers": {"median_free_path_nm": 11, "median_speed_km_per_s": 3.3, "median_lifetime_ps": 3.1, "percent_of_heat_capacity_that_carries_half_the_heat": 1.8}, "frequency_below_which_heat_is_carried_cm-1": {"50%": 88, "90%": 211}, "percent_of_heat_by_frequency_cm-1": {"0 to 50": 23, "50 to 100": 37, "100 to 150": 20, "150 to 200": 8, "200 to 250": 6, "250 to 300": 2, "over 300": 4}, "percent_of_heat_by_branch": {"1": 26, "2": 24, "3": 25, "4": 4, "5": 2, "6": 1, "7 to 30": 18}, "modes_that_carry_the_most_heat": [{"branch": 1, "at": "q = (0, 1/13, 0)", "equivalent_wavevectors": 2, "frequency_cm-1": 23, "speed_km_per_s": 3.6, "lifetime_ps": 52, "percent_of_heat": 1.9}, {"branch": 3, "at": "q = (1/5, 1/13, 0)", "equivalent_wavevectors": 4, "frequency_cm-1": 52, "speed_km_per_s": 5.9, "lifetime_ps": 9.5, "percent_of_heat": 1.5}, {"branch": 3, "at": "q = (1/5, 0, −1/9)", "equivalent_wavevectors": 2, "frequency_cm-1": 45, "speed_km_per_s": 6.4, "lifetime_ps": 14, "percent_of_heat": 1.5}, {"branch": 1, "at": "q = (1/5, 0, 0)", "equivalent_wavevectors": 2, "frequency_cm-1": 20, "speed_km_per_s": 3.5, "lifetime_ps": 53, "percent_of_heat": 1.5}, {"branch": 1, "at": "q = (0, 1/13, 1/9)", "equivalent_wavevectors": 4, "frequency_cm-1": 33, "speed_km_per_s": 3.6, "lifetime_ps": 23, "percent_of_heat": 1.4}, {"branch": 3, "at": "q = (0, 1/13, 0)", "equivalent_wavevectors": 2, "frequency_cm-1": 37, "speed_km_per_s": 5.8, "lifetime_ps": 14, "percent_of_heat": 1.3}, {"branch": 3, "at": "q = (1/5, 0, 0)", "equivalent_wavevectors": 2, "frequency_cm-1": 36, "speed_km_per_s": 6.5, "lifetime_ps": 12, "percent_of_heat": 1.2}, {"branch": 1, "at": "q = (0, 0, 1/9)", "equivalent_wavevectors": 2, "frequency_cm-1": 24, "speed_km_per_s": 3.8, "lifetime_ps": 31, "percent_of_heat": 1.1}], "heat_capacity_weighted_anharmonic_linewidth_percent_of_frequency": 3.8, "that_linewidth_without_four_phonon_scattering_percent": 2.2, "cubic_forces_at_classical_thermal_displacements_percent_of_harmonic": 28, "four_phonon_percent_of_heat_carrying_phonons_scattering": 15, "tunnelling_percent_of_conductivity": 10}, "structure": {"cell": {"a": 12.488, "b": 4.065, "c": 6.13, "beta": 108.46}, "sites": [["Ca", "8f", 0.1397, 0.1736, 0.1146], ["N", "8f", 0.2186, 0.3738, 0.516], ["F", "4e", 0, 0.9319, 0.25]], "relaxed_in": "r²SCAN", "starting_structure": "a calculated one from the Alexandria database"}, "ground_state": {"method": "r²SCAN", "program": "dft", "energy_above_hull_meV_per_atom": 72, "magnetic_order": "none"}, "notes_on_the_results": {"notes": ["The conductivity would be 28% higher without four-phonon scattering, and 1% lower in the relaxation-time approximation.", "Our own correction for the longest sound waves, which phono3py's mesh samples poorly, gives 8% of the conductivity.", "The grains' walls are taken to scatter every phonon. The conductivity in grains includes 0.37 W/(m K) of tunnelling, which was calculated again with the walls' scattering added to the modes' widths. The values by axis within one grain include tunnelling.", "Tunnelling isn't calculated again for the mean values without four-phonon scattering and with one isotope of each element, but is held at 0.37 W/(m K).", "By the fitted force constants, the lowest optical mode at Γ is 143 cm⁻¹, with 65% of its kinetic energy on F and 35% on Ca; and the lowest mode of the waves that double the cell, at the zone-boundary point q = (1, 0, 0), is 72 cm⁻¹, moving the atoms mostly along b, with 74% of its kinetic energy on Ca and 25% on N. A mode can be low because its atoms are heavy, so these shares needn't show which atom is held most loosely.", "A separate calculation of its harmonic spectrum, by frozen waves, found no imaginary mode at its own wavevectors."]}, "run_times": {"this_property": ["Drawing of randomly displaced supercells: 2 s on 4 vCPUs (AMD EPYC).", "r²SCAN single point, 146 runs: from 9 s (30 atoms, 36 k-points) to 54 s (50 atoms, 72 k-points) on 16 vCPUs (AMD EPYC), summing to 47 min.", "phono3py and FourPhonon, phonon Boltzmann transport with three-phonon scattering and randomly sampled four-phonon processes, after a fit of force constants to given forces (10 atoms, 1,170 three-phonon q-points): 7.6 min on 16 vCPUs (AMD EPYC).", "Together these used 15 vCPU-hours."]}}